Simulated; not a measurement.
{"material": "Mo on GaAs(001)", "family": "semiconductors under one contact", "design": {"semiconductor": "GaAs", "face": "(001)", "contact": "Mo"}, "name": "Mo on GaAs(001)", "semiconductor": "GaAs", "semiconductor_face": "(001)", "contact": "Mo", "contact_structure": "bcc", "contact_space_group": "Im-3m", "spin": "none, so any magnetic order is left out", "terminating_element": null, "segregated_element": null, "method": "Periodic cells of alternating semiconductor and contact, each with two interfaces and its own orientation of the contact, which takes the strain. The learned potential PET-MAD chose each cell's endings and arrangement. Our DFT code then relaxed all but the semiconductor's middle in r²SCAN (PAW, 480 eV). A barrier joins r²SCAN's Fermi level to the bulk's HSE06 band edges through the electrostatic potential in that middle, with spin–orbit coupling in the valence edge. It and the interface energy are means of the cell's two interfaces. The interface energy is against the bulk semiconductor and the strained contact, whose strain energy is the learned potential's, at the chemical potentials given, and against the pure element for any added atoms. A relaxation has settled once its forces are under 0.12 eV/Å and the next step promises under 0.03 eV, or once they are under 0.35 eV/Å and two steps have gained under 0.03 eV.", "check_against_measurements": {"summary": "The calculated electron barriers were compared with 84 published values, for cleanly laid metals and a few silicides on 16 semiconductors, and their difference between two semiconductors under one contact was 0.42 eV off (root mean square), or 0.38 eV without two partly finished cases. Diamond, SiC, GaN and ZnO were then set aside, as their barriers had been 0.6 to 1.2 eV off in separate checks of changing the contact, and on the other eleven it was 0.30 eV off, against 0.58 eV for predicting none, with barriers that were 0.16 eV too low on average, and nearly 0.4 eV on ZnS, ZnTe and CdTe. The difference between two contacts on one III–V crystal was worse than predicting none, and so was that between two nitrides or other such compounds on Si or Ge. On Ge, counting a later comparison, six of the seven contacts that were calculated under 0.35 eV measure 0.49 to 0.60. The ordered alloys, InAs, GaSb, AlSb, AlP, BP, BAs, BeTe, CdSe, the polar faces of CdS, compound contacts on any of these but Si and Ge, hole barriers, interface energies and the effect of changing the face are unchecked.", "properties": {"electron barrier": {"bar": "missed, with an error in a change of 0.42 eV, against a bar of 0.40 and 1.50 for predicting no change, once two partly finished cases are counted", "least_change_taken_as_resolved": "0.45 eV"}}, "failed": {"a barrier's change between two contacts on one III–V crystal": "an error in a change of 0.22 eV, against a bar of 0.40 and 0.17 for predicting no change", "a barrier's change between two nitrides or other such compounds on Si or Ge": "an error in a change of 0.36 eV, against a bar of 0.40 and 0.26 for predicting no change"}}, "notes": ["arsenic's chemical potential is against its layers as r²SCAN relaxed them, which lie much further apart than in grey arsenic", "every interface is clean and at 0 K; the search lets the outer 3 to 4 Å of each crystal mix, which for a reactive metal can take up most or all of the contact, as that may be only 11 Å thick", "the search is short and can miss the lowest arrangement, and the barriers have no image lowering or band bending", "VASP supplied the band edges' small steps from the k-mesh to the true extrema, and the spin–orbit shift", "the k-mesh is shifted to leave out the zone's centre, so states at a band's very edge aren't sampled; a negative barrier means that the Fermi level lies in the band, and its size is rough"], "caution": "Some of these results are doubtful; see the notes after them.", "electron_barrier_eV": 0.72, "hole_barrier_eV": 0.51, "hse06_band_gap_eV": 1.23, "interface_energy_J_per_m2": 1.47, "values_are": "means over the cells", "cells_without_a_result": 0, "barrier_standard_error_eV": 0.1, "barrier_standard_error_is": "from the difference between a cell's two interfaces", "chemical_potentials_against_the_elements_eV": {"Ga": -0.45, "As": -0.45, "Mo": 0.0}, "cells": [{"contact_face": "(100)", "contact_strains_percent": [0.6, 0.6], "area_angstrom2": 80.4, "formula": "As39Ga40Mo64", "electron_barrier_eV": 0.77, "hole_barrier_eV": 0.46, "interface_energy_J_per_m2": 1.4, "rough_electron_barriers_at_the_semiconductors_upper_and_lower_faces_from_the_field_in_its_middle_eV": [0.7, 0.84], "k_mesh": [4, 4, 1], "largest_force_eV_per_angstrom": 0.083, "relaxation_settled": true, "thickest_mixed_layer_angstrom": 0.0, "contact_atoms": 64, "contact_atoms_over_3.6_angstrom_from_the_semiconductors": 32, "structure_from_the_learned_potential": {"lattice_angstrom": [[4.01, 8.019, 0.0], [-8.019, 4.01, 0.0], [-4.062, -2.223, 34.386]], "species": ["Mo", "Mo", "Mo", "Mo", "Mo", "Mo", "Mo", "Mo", "Mo", "Mo", "Mo", "Mo", "Mo", "Mo", "Mo", "Mo", "Mo", "Mo", "Mo", "Mo", "Mo", "Mo", "Mo", "Mo", "As", "As", "As", "Ga", "As", "Ga", "Ga", "Ga", "Ga", "Ga", "Ga", "As", "As", "As", "As", "As", "Ga", "Ga", "Ga", "Ga", "Ga", "As", "As", "As", "As", "As", "Ga", "Ga", "Ga", "Ga", "Ga", "As", "As", "As", "As", "As", "Ga", "Ga", "Ga", "Ga", "Ga", "As", "As", "As", "As", "As", "Ga", "Ga", "Ga", "Ga", "Ga", "As", "As", "As", "As", "As", "Ga", "Ga", "Ga", "Ga", "Ga", "As", "As", "As", "As", "As", "Ga", "Ga", "Ga", "Ga", "Ga", "Ga", "Ga", "As", "As", "Ga", "As", "As", "As", "Mo", "Mo", "Mo", "Mo", "Mo", "Mo", "Mo", "Mo", "Mo", "Mo", "Mo", "Mo", "Mo", "Mo", "Mo", "Mo", "Mo", "Mo", "Mo", "Mo", "Mo", "Mo", "Mo", "Mo", "Mo", "Mo", "Mo", "Mo", "Mo", "Mo", "Mo", "Mo", "Mo", "Mo", "Mo", "Mo", "Mo", "Mo", "Mo", "Mo"], "cartesian_positions_angstrom": [[1.888, 5.966, -13.12], [-5.12, 6.973, -13.111], [-1.117, 4.974, -13.095], [-0.109, 1.973, -13.088], [-2.111, 7.986, -13.091], [-3.115, 10.988, -13.076], [0.89, 8.988, -13.064], [-4.12, 3.966, -13.02], [2.914, 7.989, -11.533], [-6.117, 4.968, -11.507], [0.874, 3.966, -11.502], [-2.128, 2.972, -11.485], [-0.112, 6.995, -11.49], [-1.132, 10.002, -11.48], [-3.098, 5.955, -11.48], [-4.118, 8.965, -11.502], [1.914, 6.033, -10.066], [-5.096, 6.901, -10.034], [-1.143, 4.964, -9.966], [-0.134, 1.928, -10.004], [-2.119, 7.984, -9.979], [0.88, 9.034, -9.919], [-3.108, 10.99, -9.92], [-4.12, 3.983, -9.652], [2.753, 7.913, -8.648], [-6.158, 4.985, -8.539], [-2.044, 3.036, -8.52], [1.112, 4.079, -8.66], [-1.15, 9.875, -8.62], [-3.127, 6.178, -8.375], [-4.197, 8.886, -8.434], [-0.156, 6.857, -8.357], [-4.002, 3.913, -6.799], [-7.754, 3.954, -6.741], [-0.263, 4.044, -6.742], [-4.021, 1.749, -5.688], [-3.932, 6.126, -5.751], [-3.992, 9.792, -5.761], [-0.014, 1.996, -5.544], [-0.045, 6.212, -5.722], [2.005, 6.015, -4.253], [-2.005, 2.005, -4.253], [-2.005, 6.015, -4.253], [-2.005, 10.024, -4.253], [-6.015, 6.015, -4.253], [2.005, 8.019, -2.835], [-2.005, 4.01, -2.835], [-2.005, 8.019, -2.835], [-6.015, 4.01, -2.835], [2.005, 4.01, -2.835], [-4.01, 8.019, -1.418], [4.01, 8.019, -1.418], [0.0, 4.01, -1.418], [0.0, 8.019, -1.418], [-4.01, 4.01, -1.418], [-4.01, 10.024, 0.0], [0.0, 2.005, 0.0], [0.0, 6.015, 0.0], [-4.01, 2.005, 0.0], [-4.01, 6.015, 0.0], [-2.005, 6.015, 1.418], [-2.005, 10.024, 1.418], [-6.015, 6.015, 1.418], [2.005, 6.015, 1.418], [-2.005, 2.005, 1.418], [-2.005, 8.019, 2.835], [-6.015, 4.01, 2.835], [2.005, 4.01, 2.835], [2.005, 8.019, 2.835], [-2.005, 4.01, 2.835], [0.0, 4.01, 4.253], [0.0, 8.019, 4.253], [-4.01, 4.01, 4.253], [-4.01, 8.019, 4.253], [0.0, 0.0, 4.253], [-0.018, 5.995, 5.713], [-4.031, 2.025, 5.675], [-3.969, 6.0, 5.661], [-4.054, 10.024, 5.633], [0.034, 2.015, 5.694], [-2.086, 10.08, 7.039], [2.01, 5.982, 7.104], [-2.005, 2.041, 7.08], [-5.926, 5.998, 7.099], [-2.024, 5.986, 7.161], [-2.046, 8.084, 8.445], [2.03, 8.017, 8.459], [-6.074, 4.011, 8.557], [-5.928, 7.986, 8.553], [-2.023, 3.991, 8.672], [0.0, 8.571, 9.636], [-4.132, 3.041, 9.688], [-0.08, 0.915, 9.712], [0.099, 3.417, 9.872], [-3.928, 7.968, 9.981], [-3.189, 6.624, 11.941], [0.696, 4.738, 11.979], [-4.176, 9.653, 11.984], [-0.193, 7.702, 11.995], [-2.154, 3.857, 12.131], [-1.141, 0.748, 12.065], [-5.083, 2.796, 12.104], [-6.129, 5.821, 12.185], [-7.183, 3.698, 13.331], [1.859, 6.758, 13.323], [-2.124, 8.814, 13.416], [-3.151, 1.697, 13.43], [-0.178, 2.692, 13.511], [-5.19, 7.8, 13.516], [-1.179, 5.832, 13.54], [-4.212, 4.736, 13.554], [0.843, 4.762, 14.982], [-3.167, 6.788, 14.996], [-4.166, 9.778, 15.005], [-1.155, 0.736, 14.995], [-2.168, 3.754, 15.033], [-0.148, 7.765, 15.015], [-6.183, 5.748, 15.024], [-5.175, 2.732, 15.016], [-7.179, 3.749, 16.543], [1.846, 6.756, 16.544], [-2.172, 8.761, 16.572], [-3.169, 1.747, 16.573], [-0.165, 2.753, 16.602], [-5.177, 7.764, 16.603], [-4.166, 4.759, 16.615], [-1.162, 5.755, 16.614], [-6.175, 5.76, 18.147], [-5.174, 2.751, 18.138], [-2.163, 3.755, 18.141], [-1.162, 0.742, 18.128], [-4.172, 9.764, 18.157], [-3.17, 6.761, 18.142], [-0.162, 7.759, 18.141], [0.844, 4.756, 18.136], [-0.16, 2.748, 19.753], [-7.182, 3.752, 19.744], [-4.176, 4.752, 19.762], [-3.166, 1.746, 19.741], [1.844, 6.759, 19.739], [-5.17, 7.764, 19.756], [-2.165, 8.77, 19.752], [-1.167, 5.759, 19.751]]}, "structure_relaxed_in_r2scan": {"lattice_angstrom": [[4.01, 8.019, 0.0], [-8.019, 4.01, 0.0], [-4.062, -2.275, 34.269]], "species": ["Mo", "Mo", "Mo", "Mo", "Mo", "Mo", "Mo", "Mo", "Mo", "Mo", "Mo", "Mo", "Mo", "Mo", "Mo", "Mo", "Mo", "Mo", "Mo", "Mo", "Mo", "Mo", "Mo", "Mo", "As", "As", "As", "Ga", "As", "Ga", "Ga", "Ga", "Ga", "Ga", "Ga", "As", "As", "As", "As", "As", "Ga", "Ga", "Ga", "Ga", "Ga", "As", "As", "As", "As", "As", "Ga", "Ga", "Ga", "Ga", "Ga", "As", "As", "As", "As", "As", "Ga", "Ga", "Ga", "Ga", "Ga", "As", "As", "As", "As", "As", "Ga", "Ga", "Ga", "Ga", "Ga", "As", "As", "As", "As", "As", "Ga", "Ga", "Ga", "Ga", "Ga", "As", "As", "As", "As", "As", "Ga", "Ga", "Ga", "Ga", "Ga", "Ga", "Ga", "As", "As", "Ga", "As", "As", "As", "Mo", "Mo", "Mo", "Mo", "Mo", "Mo", "Mo", "Mo", "Mo", "Mo", "Mo", "Mo", "Mo", "Mo", "Mo", "Mo", "Mo", "Mo", "Mo", "Mo", "Mo", "Mo", "Mo", "Mo", "Mo", "Mo", "Mo", "Mo", "Mo", "Mo", "Mo", "Mo", "Mo", "Mo", "Mo", "Mo", "Mo", "Mo", "Mo", "Mo"], "cartesian_positions_angstrom": [[1.859, 6.035, -13.069], [-5.147, 7.044, -13.071], [-1.144, 5.046, -13.064], [-0.142, 2.03, -13.051], [-2.148, 8.043, -13.066], [-3.156, 11.054, -13.04], [0.854, 9.05, -13.033], [-4.15, 4.037, -13.01], [2.866, 8.072, -11.442], [-6.161, 5.042, -11.424], [0.849, 4.028, -11.441], [-2.154, 3.033, -11.417], [-0.159, 7.059, -11.426], [-1.15, 10.06, -11.401], [-3.141, 6.027, -11.424], [-4.145, 9.035, -11.442], [1.878, 6.095, -10.036], [-5.135, 6.986, -10.025], [-1.174, 5.011, -9.985], [-0.164, 2.017, -9.939], [-2.148, 8.052, -9.995], [0.862, 9.126, -9.904], [-3.137, 11.084, -9.919], [-4.157, 4.017, -9.691], [2.741, 7.969, -8.597], [-6.147, 5.09, -8.51], [-2.092, 3.135, -8.446], [1.082, 4.149, -8.587], [-1.225, 9.94, -8.551], [-3.138, 6.259, -8.326], [-4.243, 8.923, -8.357], [-0.2, 6.869, -8.329], [-4.004, 3.838, -6.793], [-7.747, 3.935, -6.741], [-0.27, 4.014, -6.682], [-4.008, 1.703, -5.649], [-3.931, 6.066, -5.785], [-3.992, 9.762, -5.783], [-0.008, 1.958, -5.512], [-0.051, 6.235, -5.74], [2.005, 6.015, -4.253], [-2.005, 2.005, -4.253], [-2.005, 6.015, -4.253], [-2.005, 10.024, -4.253], [-6.015, 6.015, -4.253], [2.005, 8.019, -2.835], [-2.005, 4.01, -2.835], [-2.005, 8.019, -2.835], [-6.015, 4.01, -2.835], [2.005, 4.01, -2.835], [-4.01, 8.019, -1.418], [4.01, 8.019, -1.418], [0.0, 4.01, -1.418], [0.0, 8.019, -1.418], [-4.01, 4.01, -1.418], [-4.01, 10.024, 0.0], [0.0, 2.005, 0.0], [0.0, 6.015, 0.0], [-4.01, 2.005, 0.0], [-4.01, 6.015, 0.0], [-2.005, 6.015, 1.418], [-2.005, 10.024, 1.418], [-6.015, 6.015, 1.418], [2.005, 6.015, 1.418], [-2.005, 2.005, 1.418], [-2.005, 8.019, 2.835], [-6.015, 4.01, 2.835], [2.005, 4.01, 2.835], [2.005, 8.019, 2.835], [-2.005, 4.01, 2.835], [0.0, 4.01, 4.253], [0.0, 8.019, 4.253], [-4.01, 4.01, 4.253], [-4.01, 8.019, 4.253], [0.0, 0.0, 4.253], [0.008, 6.001, 5.699], [-4.017, 2.024, 5.673], [-3.954, 6.004, 5.654], [-4.042, 10.026, 5.631], [0.042, 2.011, 5.687], [-2.069, 10.085, 7.036], [2.027, 5.992, 7.102], [-1.99, 2.014, 7.083], [-5.917, 5.985, 7.081], [-1.992, 5.99, 7.137], [-1.999, 8.079, 8.42], [2.071, 7.998, 8.492], [-6.038, 4.017, 8.557], [-5.901, 7.984, 8.512], [-1.981, 4.002, 8.637], [0.029, 8.592, 9.659], [-4.063, 3.068, 9.69], [-0.015, 0.902, 9.773], [0.131, 3.437, 9.886], [-3.892, 7.839, 9.939], [-3.19, 6.572, 11.902], [0.685, 4.753, 11.966], [-4.251, 9.687, 11.959], [-0.247, 7.652, 11.993], [-2.191, 3.896, 12.108], [-1.217, 0.754, 12.038], [-5.164, 2.778, 12.071], [-6.143, 5.844, 12.135], [-7.237, 3.748, 13.32], [1.84, 6.791, 13.401], [-2.191, 8.835, 13.444], [-3.199, 1.716, 13.452], [-0.211, 2.702, 13.505], [-5.21, 7.798, 13.518], [-1.206, 5.823, 13.57], [-4.256, 4.739, 13.542], [0.803, 4.757, 14.953], [-3.216, 6.778, 14.964], [-4.205, 9.774, 14.945], [-1.193, 0.761, 14.953], [-2.209, 3.754, 14.989], [-0.194, 7.777, 14.964], [-6.218, 5.76, 14.97], [-5.213, 2.736, 14.95], [-7.221, 3.758, 16.538], [1.809, 6.774, 16.552], [-2.206, 8.77, 16.572], [-3.207, 1.758, 16.57], [-0.197, 2.766, 16.586], [-5.211, 7.772, 16.589], [-4.203, 4.771, 16.591], [-1.196, 5.766, 16.598], [-6.213, 5.768, 18.077], [-5.212, 2.76, 18.07], [-2.2, 3.763, 18.089], [-1.197, 0.748, 18.068], [-4.204, 9.781, 18.084], [-3.202, 6.773, 18.092], [-0.192, 7.781, 18.079], [0.814, 4.769, 18.084], [-0.19, 2.764, 19.716], [-7.214, 3.758, 19.698], [-4.201, 4.769, 19.72], [-3.201, 1.752, 19.705], [1.812, 6.766, 19.713], [-5.205, 7.777, 19.729], [-2.202, 8.776, 19.719], [-1.194, 5.777, 19.72]]}}, {"contact_face": "(110)", "contact_strains_percent": [3.9, -2.0], "area_angstrom2": 64.3, "formula": "As28Ga28Mo52", "electron_barrier_eV": 0.67, "hole_barrier_eV": 0.56, "interface_energy_J_per_m2": 1.66, "rough_electron_barriers_at_the_semiconductors_upper_and_lower_faces_from_the_field_in_its_middle_eV": [0.96, 0.37], "k_mesh": [4, 4, 1], "largest_force_eV_per_angstrom": 0.087, "relaxation_settled": true, "thickest_mixed_layer_angstrom": 0.2, "contact_atoms": 52, "contact_atoms_over_3.6_angstrom_from_the_semiconductors": 28, "structure_from_the_learned_potential": {"lattice_angstrom": [[8.019, 0.0, 0.0], [0.0, 8.019, 0.0], [3.138, -2.605, 32.693]], "species": ["Mo", "Mo", "Mo", "Mo", "Mo", "Mo", "Mo", "Mo", "Mo", "Ga", "Mo", "Mo", "Mo", "Mo", "Mo", "Mo", "Mo", "Mo", "Ga", "As", "As", "As", "As", "Ga", "Ga", "Ga", "Ga", "As", "As", "As", "As", "Ga", "Ga", "Ga", "Ga", "As", "As", "As", "As", "Ga", "Ga", "Ga", "Ga", "As", "As", "As", "As", "Ga", "Ga", "Ga", "Ga", "As", "As", "As", "As", "Ga", "Ga", "Ga", "Ga", "As", "As", "As", "As", "Ga", "Ga", "Ga", "Ga", "As", "Ga", "As", "As", "As", "Mo", "Mo", "Mo", "Mo", "Mo", "Ga", "Mo", "Mo", "Mo", "Mo", "Mo", "Mo", "Mo", "Mo", "Mo", "Mo", "Mo", "Mo", "Mo", "Mo", "Mo", "Mo", "Mo", "Mo", "Mo", "Mo", "Mo", "Mo", "Mo", "Mo", "Mo", "Mo", "Mo", "Mo", "Mo", "Mo"], "cartesian_positions_angstrom": [[7.979, 2.007, -12.981], [5.32, 1.097, -12.946], [2.61, 2.917, -12.936], [8.0, 7.332, -12.878], [7.958, 4.7, -12.876], [5.261, 3.8, -12.835], [2.676, 0.214, -12.828], [5.297, 6.474, -12.81], [2.639, 5.559, -12.798], [3.972, 2.004, -10.764], [6.575, 2.91, -10.804], [6.64, 0.314, -10.792], [1.359, 1.097, -10.789], [1.29, 3.688, -10.772], [3.938, 4.716, -10.622], [4.012, 7.317, -10.612], [1.311, 6.396, -10.562], [6.638, 5.626, -10.565], [7.94, 1.962, -8.888], [1.948, 7.968, -8.584], [2.013, 4.667, -8.592], [6.001, 7.359, -8.581], [6.067, 4.056, -8.571], [0.047, 4.107, -7.066], [4.008, 4.077, -7.168], [7.979, 7.898, -7.05], [4.002, 7.941, -7.167], [4.008, 6.01, -5.67], [4.007, 2.0, -5.8], [8.021, 6.0, -5.577], [8.021, 1.997, -5.708], [6.015, 2.005, -4.253], [6.015, 6.015, -4.253], [2.005, 2.005, -4.253], [2.005, 6.015, -4.253], [6.015, 4.01, -2.835], [6.015, 0.0, -2.835], [2.005, 4.01, -2.835], [2.005, 0.0, -2.835], [0.0, 0.0, -1.418], [0.0, 4.01, -1.418], [4.01, 0.0, -1.418], [4.01, 4.01, -1.418], [0.0, 2.005, 0.0], [0.0, 6.015, 0.0], [4.01, 2.005, 0.0], [4.01, 6.015, 0.0], [2.005, 6.015, 1.418], [2.005, 2.005, 1.418], [6.015, 6.015, 1.418], [6.015, 2.005, 1.418], [2.005, 0.0, 2.835], [2.005, 4.01, 2.835], [6.015, 0.0, 2.835], [6.015, 4.01, 2.835], [4.01, 4.01, 4.253], [4.01, 0.0, 4.253], [8.019, 4.01, 4.253], [8.019, 0.0, 4.253], [4.097, 6.035, 5.78], [3.919, 2.026, 5.635], [8.115, 6.012, 5.653], [7.875, 1.958, 5.697], [2.047, 6.888, 6.899], [1.902, 1.41, 6.91], [6.192, 5.928, 7.155], [5.828, 2.111, 7.178], [6.597, 3.966, 8.773], [1.87, 2.824, 8.876], [6.928, 7.34, 9.039], [1.94, 5.732, 9.084], [4.408, 1.111, 9.144], [0.405, 3.964, 10.738], [5.799, 5.611, 10.863], [0.425, 6.576, 10.92], [3.129, 7.423, 10.912], [5.715, 2.915, 10.946], [0.47, 1.277, 10.953], [3.172, 4.716, 11.004], [5.801, 0.264, 11.038], [3.118, 2.106, 11.084], [7.101, 4.756, 13.056], [4.44, 6.537, 13.111], [1.78, 5.618, 13.112], [1.709, 2.966, 13.132], [7.132, 7.436, 13.161], [7.109, 2.106, 13.144], [4.482, 3.871, 13.159], [1.785, 0.262, 13.157], [4.408, 1.196, 13.206], [5.779, 0.29, 15.367], [3.092, 7.414, 15.362], [0.417, 6.524, 15.355], [5.792, 2.972, 15.351], [3.095, 2.087, 15.368], [0.429, 1.191, 15.372], [5.783, 5.642, 15.352], [3.1, 4.741, 15.347], [0.431, 3.867, 15.361], [4.446, 1.204, 17.59], [1.761, 0.299, 17.566], [7.108, 7.419, 17.576], [4.443, 3.872, 17.616], [1.751, 2.964, 17.611], [7.116, 2.091, 17.588], [4.436, 6.52, 17.571], [1.752, 5.625, 17.59], [7.097, 4.729, 17.584]]}, "structure_relaxed_in_r2scan": {"lattice_angstrom": [[8.019, 0.0, 0.0], [0.0, 8.019, 0.0], [3.181, -2.626, 32.708]], "species": ["Mo", "Mo", "Mo", "Mo", "Mo", "Mo", "Mo", "Mo", "Mo", "Ga", "Mo", "Mo", "Mo", "Mo", "Mo", "Mo", "Mo", "Mo", "Ga", "As", "As", "As", "As", "Ga", "Ga", "Ga", "Ga", "As", "As", "As", "As", "Ga", "Ga", "Ga", "Ga", "As", "As", "As", "As", "Ga", "Ga", "Ga", "Ga", "As", "As", "As", "As", "Ga", "Ga", "Ga", "Ga", "As", "As", "As", "As", "Ga", "Ga", "Ga", "Ga", "As", "As", "As", "As", "Ga", "Ga", "Ga", "Ga", "As", "Ga", "As", "As", "As", "Mo", "Mo", "Mo", "Mo", "Mo", "Ga", "Mo", "Mo", "Mo", "Mo", "Mo", "Mo", "Mo", "Mo", "Mo", "Mo", "Mo", "Mo", "Mo", "Mo", "Mo", "Mo", "Mo", "Mo", "Mo", "Mo", "Mo", "Mo", "Mo", "Mo", "Mo", "Mo", "Mo", "Mo", "Mo", "Mo"], "cartesian_positions_angstrom": [[7.94, 2.012, -12.997], [5.288, 1.128, -13.003], [2.557, 2.915, -12.965], [7.961, 7.358, -12.91], [7.914, 4.695, -12.904], [5.215, 3.812, -12.887], [2.643, 0.229, -12.879], [5.273, 6.479, -12.882], [2.58, 5.571, -12.859], [3.945, 2.011, -10.798], [6.521, 2.941, -10.834], [6.54, 0.322, -10.827], [1.332, 1.102, -10.804], [1.286, 3.694, -10.795], [3.921, 4.708, -10.699], [3.952, 7.34, -10.712], [1.221, 6.4, -10.649], [6.636, 5.645, -10.648], [7.818, 1.9, -8.883], [1.965, 7.951, -8.634], [1.997, 4.687, -8.616], [6.1, 7.399, -8.568], [6.062, 4.098, -8.601], [0.054, 4.059, -7.101], [4.011, 4.084, -7.194], [8.048, 7.923, -7.022], [4.037, 7.953, -7.215], [4.008, 6.023, -5.679], [4.007, 2.003, -5.796], [8.027, 5.976, -5.596], [8.032, 2.002, -5.662], [6.015, 2.005, -4.253], [6.015, 6.015, -4.253], [2.005, 2.005, -4.253], [2.005, 6.015, -4.253], [6.015, 4.01, -2.835], [6.015, 0.0, -2.835], [2.005, 4.01, -2.835], [2.005, 0.0, -2.835], [0.0, 0.0, -1.418], [0.0, 4.01, -1.418], [4.01, 0.0, -1.418], [4.01, 4.01, -1.418], [0.0, 2.005, 0.0], [0.0, 6.015, 0.0], [4.01, 2.005, 0.0], [4.01, 6.015, 0.0], [2.005, 6.015, 1.418], [2.005, 2.005, 1.418], [6.015, 6.015, 1.418], [6.015, 2.005, 1.418], [2.005, 0.0, 2.835], [2.005, 4.01, 2.835], [6.015, 0.0, 2.835], [6.015, 4.01, 2.835], [4.01, 4.01, 4.253], [4.01, 0.0, 4.253], [8.019, 4.01, 4.253], [8.019, 0.0, 4.253], [4.081, 6.035, 5.773], [3.94, 2.031, 5.632], [8.119, 6.013, 5.662], [7.902, 1.965, 5.67], [2.052, 6.948, 6.922], [1.92, 1.484, 6.961], [6.182, 5.876, 7.158], [5.864, 2.114, 7.17], [6.636, 3.91, 8.77], [1.855, 2.942, 8.907], [6.908, 7.3, 9.058], [1.98, 5.772, 9.096], [4.384, 1.116, 9.136], [0.357, 3.923, 10.829], [5.738, 5.638, 10.93], [0.394, 6.538, 10.961], [3.102, 7.434, 10.947], [5.682, 2.932, 10.954], [0.482, 1.229, 11.035], [3.159, 4.728, 11.029], [5.779, 0.257, 11.045], [3.107, 2.1, 11.093], [7.084, 4.752, 13.107], [4.439, 6.525, 13.137], [1.773, 5.615, 13.152], [1.683, 2.956, 13.138], [7.13, 7.437, 13.164], [7.074, 2.095, 13.176], [4.455, 3.85, 13.171], [1.79, 0.252, 13.187], [4.407, 1.184, 13.22], [5.771, 0.283, 15.375], [3.087, 7.406, 15.371], [0.413, 6.514, 15.365], [5.768, 2.964, 15.358], [3.093, 2.079, 15.377], [0.421, 1.188, 15.376], [5.764, 5.639, 15.353], [3.093, 4.725, 15.342], [0.419, 3.863, 15.357], [4.438, 1.195, 17.581], [1.769, 0.292, 17.554], [7.1, 7.411, 17.56], [4.439, 3.861, 17.607], [1.75, 2.956, 17.598], [7.109, 2.084, 17.574], [4.428, 6.513, 17.565], [1.754, 5.619, 17.574], [7.103, 4.722, 17.573]]}}, {"contact_face": "(211)", "contact_strains_percent": [3.9, -4.6], "area_angstrom2": 48.2, "formula": "As24Ga22Mo38", "electron_barrier_eV": 0.72, "hole_barrier_eV": 0.51, "interface_energy_J_per_m2": 1.35, "k_mesh": [6, 4, 1], "largest_force_eV_per_angstrom": 0.094, "relaxation_settled": true, "thickest_mixed_layer_angstrom": 0.3, "contact_atoms": 38, "contact_atoms_over_3.6_angstrom_from_the_semiconductors": 20, "structure_from_the_learned_potential": {"lattice_angstrom": [[4.01, 4.01, 0.0], [-8.019, 4.01, 0.0], [3.328, -1.999, 34.102]], "species": ["Mo", "Mo", "Mo", "Mo", "Mo", "Mo", "Mo", "Mo", "As", "Mo", "Mo", "Mo", "As", "As", "Ga", "Ga", "Ga", "As", "As", "As", "Ga", "Ga", "Ga", "As", "As", "As", "Ga", "Ga", "Ga", "As", "As", "As", "Ga", "Ga", "Ga", "As", "As", "As", "Ga", "Ga", "Ga", "As", "As", "As", "Ga", "Ga", "Ga", "As", "As", "As", "Ga", "Ga", "Ga", "As", "Ga", "As", "Mo", "Mo", "As", "Mo", "Mo", "Mo", "Mo", "Mo", "Mo", "Mo", "Mo", "Mo", "Mo", "Mo", "Mo", "Mo", "Mo", "Mo", "Mo", "Mo", "Mo", "Mo", "Mo", "Mo", "Mo", "Mo", "Mo", "Mo"], "cartesian_positions_angstrom": [[-0.194, 4.158, -15.044], [-2.23, 2.142, -15.042], [-3.248, 7.126, -14.917], [-5.224, 5.126, -14.891], [-0.065, 1.396, -13.783], [-2.999, 4.256, -13.716], [1.951, 3.316, -13.608], [-1.112, 6.27, -13.588], [-0.59, 3.753, -12.489], [-6.09, 4.478, -12.431], [-2.604, 1.671, -12.434], [-4.019, 6.169, -12.16], [-3.996, 3.538, -11.424], [-0.478, 0.534, -11.426], [-2.482, 6.159, -10.035], [-5.591, 6.018, -9.989], [-2.08, 1.957, -9.854], [-1.947, 4.085, -8.61], [-6.003, 4.043, -8.507], [1.963, 3.946, -8.468], [-3.962, 3.989, -7.135], [0.009, 0.019, -7.082], [-0.032, 4.0, -7.069], [-4.0, 6.002, -5.692], [-0.016, 2.004, -5.654], [-4.0, 2.007, -5.677], [-2.005, 2.005, -4.253], [-2.005, 6.015, -4.253], [-6.015, 6.015, -4.253], [-2.005, 4.01, -2.835], [-6.015, 4.01, -2.835], [2.005, 4.01, -2.835], [0.0, 0.0, -1.418], [0.0, 4.01, -1.418], [-4.01, 4.01, -1.418], [0.0, 2.005, 0.0], [0.0, 6.015, 0.0], [-4.01, 6.015, 0.0], [-2.005, 6.015, 1.418], [2.005, 2.005, 1.418], [-2.005, 2.005, 1.418], [-6.015, 4.01, 2.835], [2.005, 4.01, 2.835], [-2.005, 4.01, 2.835], [0.0, 4.01, 4.253], [-4.01, 4.01, 4.253], [0.0, 0.0, 4.253], [-0.069, 6.055, 5.776], [-3.962, 5.95, 5.692], [0.009, 2.029, 5.6], [-6.032, 5.75, 7.004], [-1.968, 2.095, 7.036], [-2.062, 6.057, 7.318], [2.437, 3.918, 8.083], [-6.979, 4.174, 8.704], [-1.125, 3.658, 8.895], [-2.072, 5.889, 9.998], [1.057, 2.98, 10.094], [-4.262, 3.86, 10.164], [-1.042, 1.033, 10.235], [0.127, 5.198, 11.281], [-6.864, 4.17, 11.358], [-1.928, 3.194, 11.342], [-4.815, 6.149, 11.377], [2.32, 4.344, 12.62], [0.315, 2.374, 12.632], [-2.693, 5.352, 12.675], [-4.713, 3.322, 12.702], [-2.563, 2.487, 13.938], [-5.545, 5.504, 13.912], [-0.541, 4.502, 13.906], [-3.545, 7.518, 13.926], [-3.375, 4.667, 15.248], [1.628, 3.672, 15.24], [-5.389, 2.653, 15.257], [-0.38, 1.67, 15.217], [-4.221, 6.85, 16.51], [-3.218, 1.82, 16.561], [-6.235, 4.83, 16.523], [-1.212, 3.821, 16.559], [-1.078, 0.991, 17.881], [-4.044, 4.006, 17.812], [0.949, 2.996, 17.834], [-2.042, 5.974, 17.874]]}, "structure_relaxed_in_r2scan": {"lattice_angstrom": [[4.01, 4.01, 0.0], [-8.019, 4.01, 0.0], [3.307, -1.956, 34.064]], "species": ["Mo", "Mo", "Mo", "Mo", "Mo", "Mo", "Mo", "Mo", "As", "Mo", "Mo", "Mo", "As", "As", "Ga", "Ga", "Ga", "As", "As", "As", "Ga", "Ga", "Ga", "As", "As", "As", "Ga", "Ga", "Ga", "As", "As", "As", "Ga", "Ga", "Ga", "As", "As", "As", "Ga", "Ga", "Ga", "As", "As", "As", "Ga", "Ga", "Ga", "As", "As", "As", "Ga", "Ga", "Ga", "As", "Ga", "As", "Mo", "Mo", "As", "Mo", "Mo", "Mo", "Mo", "Mo", "Mo", "Mo", "Mo", "Mo", "Mo", "Mo", "Mo", "Mo", "Mo", "Mo", "Mo", "Mo", "Mo", "Mo", "Mo", "Mo", "Mo", "Mo", "Mo", "Mo"], "cartesian_positions_angstrom": [[-0.178, 4.13, -15.029], [-2.223, 2.132, -15.024], [-3.223, 7.108, -14.914], [-5.214, 5.121, -14.893], [-0.074, 1.377, -13.746], [-2.966, 4.259, -13.684], [1.986, 3.305, -13.597], [-1.11, 6.266, -13.597], [-0.524, 3.79, -12.452], [-6.055, 4.506, -12.44], [-2.542, 1.676, -12.422], [-3.999, 6.185, -12.175], [-3.998, 3.508, -11.417], [-0.377, 0.553, -11.328], [-2.514, 6.172, -10.008], [-5.64, 6.022, -10.026], [-2.101, 1.98, -9.833], [-1.96, 4.096, -8.583], [-6.012, 4.065, -8.494], [1.939, 3.946, -8.478], [-3.976, 3.995, -7.118], [-0.013, 0.025, -7.086], [-0.038, 4.0, -7.055], [-4.004, 6.011, -5.687], [-0.018, 2.004, -5.65], [-4.002, 2.009, -5.668], [-2.005, 2.005, -4.253], [-2.005, 6.015, -4.253], [-6.015, 6.015, -4.253], [-2.005, 4.01, -2.835], [-6.015, 4.01, -2.835], [2.005, 4.01, -2.835], [0.0, 0.0, -1.418], [0.0, 4.01, -1.418], [-4.01, 4.01, -1.418], [0.0, 2.005, 0.0], [0.0, 6.015, 0.0], [-4.01, 6.015, 0.0], [-2.005, 6.015, 1.418], [2.005, 2.005, 1.418], [-2.005, 2.005, 1.418], [-6.015, 4.01, 2.835], [2.005, 4.01, 2.835], [-2.005, 4.01, 2.835], [0.0, 4.01, 4.253], [-4.01, 4.01, 4.253], [0.0, 0.0, 4.253], [-0.089, 6.048, 5.766], [-3.954, 5.949, 5.691], [0.006, 2.025, 5.596], [-6.028, 5.707, 6.996], [-1.987, 2.067, 7.02], [-2.056, 6.059, 7.34], [2.418, 3.9, 8.06], [-6.997, 4.147, 8.676], [-1.149, 3.638, 8.864], [-2.078, 5.895, 10.042], [1.04, 3.062, 10.116], [-4.239, 3.874, 10.155], [-1.023, 1.069, 10.203], [0.14, 5.222, 11.268], [-6.86, 4.224, 11.346], [-1.889, 3.219, 11.343], [-4.817, 6.201, 11.39], [2.332, 4.387, 12.626], [0.312, 2.398, 12.662], [-2.7, 5.401, 12.666], [-4.689, 3.364, 12.695], [-2.55, 2.529, 13.931], [-5.542, 5.549, 13.921], [-0.537, 4.539, 13.899], [-3.537, 7.55, 13.931], [-3.376, 4.694, 15.246], [1.63, 3.708, 15.236], [-5.385, 2.693, 15.233], [-0.38, 1.701, 15.214], [-4.226, 6.876, 16.507], [-3.23, 1.842, 16.544], [-6.236, 4.858, 16.504], [-1.221, 3.853, 16.536], [-1.08, 1.018, 17.869], [-4.065, 4.023, 17.787], [0.932, 3.02, 17.807], [-2.058, 6.006, 17.855]]}}], "notes_on_the_results": {"notes": ["in cell 3 the two interfaces together are rich in the semiconductor's anions, as the search could choose among a face's endings and add atoms; a real contact with fewer to draw on could have another barrier", "the chemical potentials given are in the middle of the range that the two crystals allow; the search could add or remove atoms at those, as if from a reservoir, and the interface energy includes what that gained; had the two crystals been their only source, with pure elements left over, the same cells would give about 1.5 J/m², or less if those elements reacted in turn", "the calculated gap is 0.2 to 0.4 eV narrower than the measured one"]}, "run_times": ["structure search with the learned potential PET-MAD, 4 runs (84 to 150 atoms): 389 to 1,227 s each on 16 vCPUs (AMD EPYC, Intel Xeon).", "r²SCAN relaxation in our DFT code, 3 runs (84 to 143 atoms): 101 to 292 s each on 16 vCPUs (AMD EPYC).", "r²SCAN single point in our DFT code (143 atoms): 415 s on 60 vCPUs (AMD EPYC).", "r²SCAN single point in our DFT code, 2 runs (84 to 108 atoms): 87 to 163 s each on 16 vCPUs (AMD EPYC, Intel Xeon)."]}